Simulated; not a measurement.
{"formula": "Cs6H4S", "space_group": "Cmcm", "property": "orbital make-up of the electronic states", "method": {"name": "r²SCAN+rVV10, with Löwdin's projections of the states", "program": "our DFT code", "known_error": "In our tests on 61 crystals, our DFT code and VASP agreed within 0.05 eV on a centre and 1 point on a share nine times in ten, but another choice of orbitals often changes a share by 10 to 60% of itself, and typically moves a centre by 0.1 eV, or by 0.3 for an early metal's d and 0.7 for a metal's p."}, "notes": ["Our DFT code projects the states on free atoms' orbitals, made orthogonal by Löwdin's method, and our own script averages over energy, so counts and shares are approximate.", "A shell's centre is the mean energy of the middle 80% of its filled states, over all its element's atoms, and its marks are the means around their 10% and 90% points. Its count includes its share of the bonds, so a formally empty shell has one too.", "Energies are from the valence-band top, and states are counted down to −12 eV, or −17 for Cs 5p and S 3p. A shell may have gaps between its marks, so its centre is a mean and needn't be a level. Weight in a distant band can pull a mark far out, and the centre too.", "The shares of the highest filled and the lowest empty state are means over any states that are degenerate with them. Those within 0.3 eV can differ, since a flatter band nearby can outweigh that state.", "The empty d shell of Cs isn't projected on, so the other atoms' shares take in part of that weight.", "These states are calculated without spin–orbit coupling, which would split Cs 5p.", "The remaining notes are on the crystal's structure and ground state.", "The gap in r²SCAN+rVV10 is typically 20 to 30% too narrow, by our tests."], "caution": "Some of these results are doubtful; see the notes after them.", "structure": {"cell": {"a": 4.624, "b": 14.401, "c": 22.215}, "sites": [["Cs", "4a", 0, 0, 0], ["Cs", "4c", 0, 0.1723, 0.25], ["Cs", "8f", 0, 0.2674, 0.5897], ["Cs", "8f", 0, 0.4512, 0.1606], ["H", "8f", 0, 0.0945, 0.1239], ["H", "8f", 0, 0.361, 0.0386], ["S", "4c", 0, 0.8384, 0.25]], "relaxed_in": "r²SCAN+rVV10", "starting_structure": "a calculated one from the Alexandria database"}, "values": {"filled_shells": {"Cs 5p": {"electrons_per_atom": 6.0, "centre_eV": -8.5, "lower_mark_eV": -9.0, "upper_mark_eV": -8.1}, "H 1s": {"electrons_per_atom": 1.6, "centre_eV": -0.78, "lower_mark_eV": -1.4, "upper_mark_eV": -0.4}, "S 3p": {"electrons_per_atom": 5.4, "centre_eV": -0.25, "lower_mark_eV": -0.6, "upper_mark_eV": -0.1}}, "shares_within_0.3_eV_of_the_valence_band_top_percent": {"S 3p": 78, "H 1s": 12, "the rest": 10}, "shares_within_0.3_eV_of_the_conduction_band_bottom_percent": {"S 3p": 3, "H 1s": 2, "the rest": 95}, "shares_of_the_highest_filled_state_percent": {"H 1s": 47, "S 3p": 44, "the rest": 9}, "shares_of_the_lowest_empty_state_percent": {"S 3p": 5, "H 1s": 1, "the rest": 94}}, "ground_state": {"method": "r²SCAN+rVV10", "program": "our DFT code", "energy_above_hull_meV_per_atom": 24, "magnetic_order": "none"}, "notes_on_the_results": {"notes": ["The highest energy at which Cs 5p holds most of the states is −7.97 eV, and the next band begins 6.40 eV above that.", "The rest of the states lies in shells that aren't named, such as most elements' outer s, or in no orbital, as between the atoms. At the conduction-band bottom it is so large that the named shells are a poor description. Most metals' empty p shells aren't projected on, so their neighbours' counts and shares take in part of that weight."]}, "run_times": {"this_property": ["Our DFT code, r²SCAN+rVV10 single point with density of states (22 atoms, 108 k-points, 507-point k-mesh for the density of states): 72 s on 16 vCPUs (AMD EPYC)."]}}